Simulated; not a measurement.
{"formula": "In7Ga4", "space_group": "P-6m2", "property": "electric field gradients and quadrupole couplings", "method": {"name": "r²SCAN", "program": "dft", "known_error": "In our tests on 74 crystals, 83 quadrupole couplings of various elements lay typically 10% from the measured ones, and within 25% four times in five, though small ones can be far off."}, "notes": ["The gradients are for atoms at rest. Vzz is the tensor's principal value of largest size. A coupling is the size of eQVzz/h, for the isotope's tabulated quadrupole moment Q (Stone, IAEA, INDC(NDS)-0833, 2021). A site's number counts its element's sites in the structure's order.", "Spin–orbit coupling is left out, which can move the gradients at and beside In. In our tests it moved some heavy elements' by next to nothing, and Bi's in Bi₂Se₃ by over half."], "caution": "Some of these results are doubtful; see the notes after them.", "structure": {"cell": {"a": 8.427, "c": 4.309}, "sites": [["In", "1a", 0, 0, 0], ["In", "3j", 0.5253, 0.4747, 0], ["In", "3k", 0.1775, 0.8225, 0.5], ["Ga", "1c", "1/3", "2/3", 0], ["Ga", "3k", 0.7873, 0.2127, 0.5]], "relaxed_in": "r²SCAN", "starting_structure": "a calculated one from the Alexandria database"}, "values": {"sites": {"In1": {"Vzz_1e21_V_per_m2": -1.73, "asymmetry": 0.0, "isotope": "115In", "quadrupole_coupling_size_MHz": 32.4, "highest_NQR_line_MHz": 5.4}, "In2": {"Vzz_1e21_V_per_m2": 4.82, "asymmetry": 0.26, "isotope": "115In", "quadrupole_coupling_size_MHz": 90.0, "highest_NQR_line_MHz": 14.9}, "In3": {"Vzz_1e21_V_per_m2": -6.33, "asymmetry": 0.18, "isotope": "115In", "quadrupole_coupling_size_MHz": 118, "highest_NQR_line_MHz": 19.6}, "Ga1": {"Vzz_1e21_V_per_m2": 2.38, "asymmetry": 0.0, "Vzz_axis": "along c", "isotope": "69Ga", "quadrupole_coupling_size_MHz": 9.85, "highest_NQR_line_MHz": 4.93}, "Ga2": {"Vzz_1e21_V_per_m2": 2.71, "asymmetry": 0.34, "Vzz_axis": "at right angles to c", "isotope": "69Ga", "quadrupole_coupling_size_MHz": 11.2, "highest_NQR_line_MHz": 5.71}}}, "ground_state": {"method": "r²SCAN", "program": "dft", "energy_above_hull_meV_per_atom": 64, "magnetic_order": "none"}, "notes_on_the_results": {"notes": ["By Löwdin's projections, Ga1's p orbital along the axis of Vzz holds 0.68 electrons, and the two across it 0.72 each on average; Ga2's p orbital along the axis of Vzz holds 0.62 electrons, and the two across it 0.69 each on average. These counts move charge from anions to cations, so they compare only between sites with like neighbours, and to about 0.03 electron. In our tests an imbalance of under 0.2 electron followed the gradient poorly.", "At In1, In2 and In3, a coarser mesh of k-points may change the gradient by up to a quarter, or by 0.04 × 10²¹ V/m² where it is small."]}, "run_times": {"this_property": ["r²SCAN single point with electric field gradients (11 atoms, 960 k-points): 17 s on 16 vCPUs (AMD EPYC).", "r²SCAN single point with electric field gradients (11 atoms, 432 k-points): 28 s on 4 vCPUs (AMD EPYC).", "r²SCAN single point (11 atoms, 432 k-points): 47 s on 4 vCPUs (AMD EPYC).", "Together these used 9.5 vCPU-minutes."]}}